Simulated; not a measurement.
{"formula": "Sr2AlZrS5", "space_group": "Cmc2_1", "property": "relaxed structure and formation energy", "method": {"name": "r²SCAN", "program": "dft", "known_error": "On compounds other than oxides and halides in our tests, it missed measured formation enthalpies by 0.06 eV per atom and volumes by 1.6% on average. Its competing phases and elements may have used any of our builds. Put on one zero, their energies agreed within 0.13 meV per atom in nine of ten, but about one magnetic run in fifty ended in another state."}, "notes": ["A learned potential took the relaxation's first steps, and DFT finished it. No distortion of lower symmetry was looked for, except any that an order of spins or orbitals brings, so the crystal may be unstable against one.", "The hull is built from a list of measured and predicted phases of these elements, in the same method. Most of those were relaxed by a learned potential and then loosely by DFT, which in a few left the potential's cell as it was.", "In our tests the cohesive energies of 22 transition metals missed by 0.4 eV per atom on average, and a compound carries its elements' errors in proportion.", "The states at the Fermi level are averaged over about 0.1 eV.", "A label such as Sr1 counts that element's sites, in the structure's order.", "Our list of phases has no other structure of this formula, so none was compared."], "caution": "Some of these results are doubtful; see the notes after them.", "structure": {"cell": {"a": 3.825, "b": 17.252, "c": 12.471}, "sites": [["Sr", "4a", 0, 0.1181, 0], ["Sr", "4a", 0, 0.1331, 0.3638], ["Al", "4a", 0, 0.4418, 0.2534], ["Zr", "4a", 0, 0.2079, 0.6558], ["S", "4a", 0, 0.0467, 0.652], ["S", "4a", 0, 0.2937, 0.0161], ["S", "4a", 0, 0.3144, 0.306], ["S", "4a", 0, 0.3521, 0.6779], ["S", "4a", 0, 0.4981, 0.908]], "relaxed_in": "r²SCAN", "before_relaxation": {"source": "a calculated one from the Alexandria database", "space_group": "Cmc2_1", "cell": {"a": 3.834, "b": 17.353, "c": 12.537}, "sites": [["Sr", "4a", 0, 0.1192, 0], ["Sr", "4a", 0, 0.1326, 0.3646], ["Al", "4a", 0, 0.4403, 0.2542], ["Zr", "4a", 0, 0.2085, 0.6566], ["S", "4a", 0, 0.048, 0.6522], ["S", "4a", 0, 0.2945, 0.0163], ["S", "4a", 0, 0.3134, 0.3077], ["S", "4a", 0, 0.3522, 0.6783], ["S", "4a", 0, 0.4989, 0.9087]]}}, "values": {"formation_energy_eV_per_atom": -1.937, "energy_above_hull_meV_per_atom": 65, "cohesive_energy_eV_per_atom": 5.01, "band_gap_eV": 0.0, "states_at_fermi_level_per_eV_per_atom": 0.25, "unenhanced_sommerfeld_coefficient_mJ_per_K2_per_mol_of_atoms": 0.6, "density_g_per_cm3": 3.66, "volume_Å3_per_atom": 22.86, "magnetic_order": "ferromagnetic", "kind_of_order_is_decided_in_this_method": false, "net_moment_μB_per_formula_unit": 0.4, "dimensions_of_bonding": 3, "is_polar": true, "nearest_neighbours_Å": {"Al–S": 2.19, "Zr–S": 2.5, "Sr–S": 2.97}, "neighbours": {"Sr1": "8 S at 2.97 to 3.42 Å", "Sr2": "7 S at 2.98 to 3.21 Å [1 more S at 3.89 Å]", "Al": "4 S (1 at 2.19, 1 at 2.29 and 2 at 2.30 Å) [AlS₄ tetrahedron, angles 102 to 116°]", "Zr": "6 S at 2.50 to 2.78 Å [ZrS₆ octahedron, uneven bonds, angles 83 to 95°]", "S1": "2 Al at 2.30 Å (112° apart), 1 Zr at 2.78 Å and 1 Sr at 3.42 Å", "S2": "2 Zr at 2.59 Å (95° apart) and 3 Sr (2 at 2.98 and 1 at 3.04 Å)", "S3": "1 Al at 2.29 Å, 2 Zr at 2.70 Å and 3 Sr (1 at 3.21 and 2 at 3.30 Å)", "S4": "1 Zr at 2.50 Å and 4 Sr (2 at 2.97 and 2 at 3.02 Å)", "S5": "1 Al at 2.19 Å and 4 Sr (2 at 3.01 and 2 at 3.04 Å)"}, "shortest_distances_of_other_pairs_Å": {"Al–Zr": 3.44, "Sr–Al": 3.77, "Sr–Sr": 3.82, "Al–Al": 3.82, "Zr–Zr": 3.82, "Sr–Zr": 3.86}, "lowest_mixture_of_other_formulas": [{"formula": "SrAl2S4", "space_group": "Fddd", "share_of_atoms": 0.389, "formation_energy_eV_per_atom": -1.702, "structure_is_from": "the Materials Project"}, {"formula": "SrS", "space_group": "Fm-3m", "share_of_atoms": 0.333, "formation_energy_eV_per_atom": -2.464, "structure_is_from": "the Materials Project"}, {"formula": "Zr2S3", "space_group": "C2/m", "share_of_atoms": 0.278, "formation_energy_eV_per_atom": -1.866, "structure_is_by_analogy": true}], "energy_above_that_mixture_meV_per_atom": 65}, "notes_on_the_results": {"notes": ["Through its 8 S, Sr1 shares faces with 2 Sr, edges with 4 Sr, 2 Al and 3 Zr, and corners with 4 Sr, 2 Al and 3 Zr. Through its 7 S, Sr2 shares faces with 2 Sr, edges with 4 Sr and 3 Zr, and corners with 4 Sr, 3 Al and 2 Zr. Through its 4 S, Al shares edges with 2 Sr and 2 Zr, and corners with 5 Sr and 2 Al (Al–S–Al 112°). Through its 6 S, Zr shares edges with 6 Sr, 2 Al and 2 Zr, and corners with 5 Sr.", "The formation energy is relative to fcc Sr (ferromagnetic in r²SCAN, unlike the real metal; the moments lower that metal by about 8 meV per Sr atom), fcc Al, ω-Zr (lower in r²SCAN than its usual form) and orthorhombic S₈.", "The magnetic order is undecided, since the lowest states are too close to rank with confidence. DFT often gives a metal weak moments that the real one lacks, so this one's may not be real.", "Its electrons could fill whole bands, but these overlap the next by at least 0.99 eV."]}, "run_times": {"relaxation_and_ground_state": ["The learned potential PET-MAD, first guess at the structure, which DFT may not use (18 atoms): 9 s on 4 vCPUs (AMD EPYC).", "r²SCAN single point, 2 runs (18 atoms): 22 s (80 k-points, light settings) and 28 s (24 k-points, spin-polarised) on 4 vCPUs (AMD EPYC).", "r²SCAN single point, 11 runs (spin-polarised): from 13 s (18 atoms, 80 k-points, light settings) to 2.5 min (36 atoms, 160 k-points) on 16 vCPUs, summing to 7.2 min.", "r²SCAN relaxation, 2 runs (18 atoms, 120 k-points, spin-polarised, 7 steps): 40 to 46 s each on 16 vCPUs (AMD EPYC).", "r²SCAN single point with band energies (18 atoms, 320 k-points, bands at 133 k-points, spin-polarised): 94 s on 16 vCPUs (AMD EPYC).", "Together these used 2.8 vCPU-hours."]}}